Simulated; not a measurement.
{"formula": "NaSrCoH6", "space_group": "F-43m", "property": "band gap", "method": {"name": "HSE06, without phonons or spin–orbit coupling, but for the values that name the coupling", "program": "dft", "known_error": "In our tests on eight compounds of Cr, Fe, Co or Ni without moments, HSE06's gap was always wider than the measured one, by 0.5 to 2.3 eV, about as much as it lay above plain r²SCAN's."}, "notes": ["If this gap lies between the filled and the empty d levels of Co, HSE06 may overstate it, since in pyrite it sets such levels over 1 eV farther apart than GW does (Zhang and Jiang, 2021, Front. Chem. 9, 747972)."], "values": {"band_gap_eV": 4.47, "gap_type": "direct", "valence_top_at": "X", "conduction_bottom_at": "X", "least_direct_gap_eV": 4.47, "band_gap_with_spin_orbit_eV": 4.43}, "structure": {"cell": {"a": 7.229}, "sites": [["Na", "4a", 0, 0, 0], ["Sr", "4b", 0.5, 0.5, 0.5], ["Co", "4c", 0.25, 0.25, 0.25], ["H", "24g", 0.0372, 0.25, 0.25]], "relaxed_in": "r²SCAN", "starting_structure": "a calculated one, made by putting other elements into a structure from the Materials Project or the Crystallography Open Database and relaxing it with the learned potential PET-OMat"}, "ground_state": {"method": "r²SCAN", "program": "dft", "energy_above_hull_meV_per_atom": 0, "band_gap_eV": 2.51, "magnetic_order": "none"}, "notes_on_the_results": {"notes": ["The valence bands are as high at W, to within 0.01 eV.", "The gap with spin–orbit coupling is HSE06's, less the 0.04 eV that the coupling takes from the gap in r²SCAN on this structure."]}, "run_times": {"this_property": ["HSE06 single point with band energies (9 atoms, 5×5×5 k-mesh, bands at 3 k-points): 6 s on 16 vCPUs (AMD EPYC).", "r²SCAN+SOC single point with band energies (9 atoms, 5×5×5 k-mesh, with a search for the band edges over many further k-points): 4 s on 16 vCPUs (AMD EPYC).", "Together these used 2.7 vCPU-minutes.", "Of these, the runs added for a study of the band edges with spin–orbit coupling (methods run: r²SCAN+SOC) used 64 vCPU-seconds.", "A calculation may also rest on runs that weren't added for it."]}}